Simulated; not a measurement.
{"formula": "LiVTe2", "space_group": "C2/m", "property": "magnetic ground state among collinear orders", "method": {"name": "r²SCAN", "program": "dft", "known_error": "On metals of V to Ni other than oxides and halides in our tests, it told rightly whether a magnet has a net moment or is an antiferromagnet in 82 of 96, made strong magnets' net moments 14% too large on average, and gave moments to 13 of 22 that have no magnetic order. Its competing phases and elements may have used any of our builds. Put on one zero, their energies agreed within 0.13 meV per atom in nine of ten, but about one magnetic run in fifty ended in another state."}, "notes": ["The moments are spins alone, and a site's is that within a sphere whose radius is about 0.4 of its atom's shortest bond.", "The values with spin–orbit coupling rest on a further run, with no atom moved and the spins started along c. All the others leave it out.", "The polarisation is averaged over about 0.1 eV.", "Moments that are too large can reverse the polarisation's sign, as they do in iron.", "In our tests r²SCAN made most magnetic metals' net moments too large, a few by over half. A weak moment can be several times too large, and even a large one may not be real."], "caution": "Some of these results are doubtful; see the notes after them.", "structure": {"cell": {"a": 7.21, "b": 3.856, "c": 6.752, "beta": 90.08}, "sites": [["Li", "2a", 0, 0, 0], ["V", "2c", 0, 0, 0.5], ["Te", "4i", 0.3249, 0, 0.7311]], "relaxed_in": "r²SCAN", "starting_structure": "a calculated one from the Alexandria database"}, "values": {"magnetic_order": "ferromagnetic", "kind_of_order_is_decided_in_this_method": true, "net_moment_μB_per_formula_unit": 2.05, "magnetisation_T": 0.25, "site_moments_μB": {"V": 2.14, "Te": -0.12}, "spin_polarisation_at_fermi_level_percent": 82, "with_spin_orbit": {"sizes_of_spin_moments_μB": {"V": 2.15}, "net_spin_moment_μB_per_formula_unit": 2.1}, "without_it_on_the_same_k_points": {"sizes_of_spin_moments_μB": {"V": 2.13}, "net_spin_moment_μB_per_formula_unit": 2.04}, "list_of_orders_from_another_structure_or_filling": [{"order": "parallel spins", "energy_meV_per_magnetic_atom": 0}, {"order": "spins opposed in none of the V–V pairs at 3.86 Å, none at 4.09 Å and all at 6.75 Å", "energy_meV_per_magnetic_atom": 7.3}, {"order": "spins opposed in all of the V–V pairs at 3.86 Å, half at 4.09 Å and none at 6.75 Å", "energy_meV_per_magnetic_atom": 63}, {"order": "spins opposed in none of the V–V pairs at 3.86 Å, all at 4.09 Å and none at 6.75 Å", "energy_meV_per_magnetic_atom": 85}]}, "ground_state": {"method": "r²SCAN", "program": "dft", "energy_above_hull_meV_per_atom": 23}, "notes_on_the_results": {"notes": ["By their coarse meshes of k-points, the list's energies can be several meV off.", "The runs in the list of orders had another structure, spin state or filling of the orbitals than the ground state, so their energies don't measure the coupling of its spins.", "The crystal's relaxation began in space group P-3m1 with 4 atoms in the primitive cell, and didn't keep that symmetry.", "This is the lowest state found from 17 collinear starts. The list's distances and energies, per V, are from rougher runs with fewer k-points, on one structure close to the final one. With the two compared states relaxed and with the full k-points, the best other state lies 8.0 meV per V higher. The list leaves out further states, from +86 up.", "The starting structure's symmetry leaves electrons in a partly filled degenerate level, so strains that split it were tried too, and led to this state.", "Parallel spins gain 38 meV per V on leaving the crystal's symmetry, under which the electrons share a degenerate level's orbitals equally. That comes from filling some of those orbitals rather than others, together with the distortion, and mostly from the filling if the atoms hardly move."]}}